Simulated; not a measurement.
{"step": "AlClF* → AlCl* + F*", "face": "γ-TiAl(110)", "about": "Part of a network of reactions for the thermal atomic layer deposition of TiAl on itself. The slab was cut from the crystal at rev-vdW-DF2's lattice (a = 2.808, c = 4.064 Å), and is 8.4 Å thick, with its lowest 57% of atoms held and Al outermost. Its indices are those of the usual four-atom cell, whose a is √2 times that one. In rev-vdW-DF2 it had the lowest surface energy, by only 1 to 3%, of 8 endings of 5 low-index faces that aren't polar, each in its smallest cell, at chemical potentials midway between those of the film's equilibria with its two neighbouring solids. In rev-vdW-DF2's tests of this slab with Cl, CO and an adatom, a finer k-mesh than the energies' moved an energy of adsorption by up to 0.02 eV (1.3%), a wider cell (where the site was the same) by 0.02 eV (1.4%), and more held layers by 0.09 eV (6.0%), where the percentages are of those energies' mean size. The film is taken to be this form of the crystal, though it may grow in another, or be amorphous. The clean slab has no moment in rev-vdW-DF2, but r²SCAN+rVV10 has a magnetic state that is 5 meV an atom lower, which isn't used.", "method": "Plane-wave PAW DFT in our DFT code. rev-vdW-DF2 made the structures and vibrations, from starts that learned potentials proposed, and r²SCAN+rVV10, optB88-vdW and RPBE are single points on those structures. optB88-vdW is close kin to rev-vdW-DF2, so their agreement shows little, and RPBE has no dispersion, so it binds large fragments too weakly. A star marks what is adsorbed. Each fragment is alone in its cell on a clean face, where a film that grows is crowded and rough. Energies are electronic, with no zero-point energy unless they say so. The slab is Al48Ti36, with its lowest 48 atoms held, in a cell of 1.37 nm² by 25 Å, with a dipole correction. Its k-mesh is 2×2 shifted for structures and 3×3 for energies, which are extrapolated from a Gaussian smearing of 0.2 eV. Each energy had a search for lower electronic states. rev-vdW-DF2's also tested for a magnet, and the other methods have spin only where it found one. Wavenumbers are with the slab held still, so by the reduced mass the stretch of a bond to one of its atoms is too low, by up to about half where that atom is much the lighter. Reactants and products are each at their lowest found, and apart, from runs that aren't among those timed here. Atoms count as bonded within 1.22 times the sum of their covalent radii plus 0.1 Å, and hollows of different stacking aren't told apart.", "search": "The learned potential PET-MAD began 18 scans and 40 guesses with the bonds half made, and refined the lowest, which it also tried at 24 other places. Another learned potential climbed from 32 copies of the lowest tops. DFT tried 3 of the lowest paths, and a lower one may exist. Moves between sites and conformers are taken to be faster than the step. One calculator jumped between all these structures, which is the likely cause of any warning on its trajectory's energy.", "known_errors": ["Against 15 barriers of small molecules on Ru, Rh, Ir and NiAl, derived from measurements (three are those of functionals that match molecular beams, one of them RPBE), the mean absolute error was 0.41 eV (46% of the mean size) in rev-vdW-DF2, 0.50 (55%) in r²SCAN+rVV10, 0.35 (39%) in optB88-vdW and 0.16 (18%) in RPBE. On average rev-vdW-DF2 put the 7 from the gas 0.56 eV (77%) too low, the 5 splittings on the surface 0.29 eV (31%) too low and the 3 recombinations 0.28 eV (22%) too high. In rev-vdW-DF2, 29 differences between them of over 0.2 eV (0.87 on average) were 58% off, and 86% had the right sign. So rev-vdW-DF2 missed our pass mark (0.2 eV and 25%, with differences under 50% off and 85% right in sign). RPBE met it. Trends between faces are barely tested. No measured case had a halogen, a precursor or a large ligand, or was on Mo or a silicide.", "In all 26 whole reactions that were checked against tabulated enthalpies (of metal halides, carbonyls and RuO₄), all four methods put the way from the gaseous precursor to the film too far uphill, by a mean 1.6 to 1.9 eV a molecule (47% to 57% of the mean size). Their spread doesn't show this error, and how it's shared among the steps is unknown.", "A random 162 steps were searched again on PET-MAD alone, about three times as hard and from another seed. In rev-vdW-DF2 its top was over 0.1 eV lower (about 14% of a typical barrier) in 24, and that much higher in 11. Only 10 of the lower ones were converged saddles that lead to the products, and those were at most 0.5 eV lower.", "As a test of the program alone, VASP made r²SCAN+rVV10 single points on the same structures for 1099 steps of smaller fragments without spin. Its barriers differed from our DFT code's by a mean 0.004 eV (0.6% of their mean size), and by at most 0.03."], "outcome": "The top is a saddle that was converged on DFT's forces, with a negative curvature along its mode. DFT relaxations from its two sides gave the structures before and after it. Those could stop at 0.05 eV/Å, so either may be a shelf and no true minimum.", "top_above_the_reactants_eV": {"rev-vdW-DF2": 0.56, "r²SCAN+rVV10": 0.66, "optB88-vdW": 0.57, "RPBE": 0.52, "range": "0.14 eV, 24% of their mean size (0.10 eV without RPBE)"}, "reaction_energy_eV": {"rev-vdW-DF2": 0.37, "r²SCAN+rVV10": 0.44, "optB88-vdW": 0.38, "RPBE": 0.39, "range": "0.07 eV, 18% of their mean size (0.07 eV without RPBE)", "signs": "agree"}, "rates": {"about": "By transition-state theory, at kT/h over the highest in free energy of the top and the two sides, with no tunnelling, diffusion or count of equivalent paths. Where two fragments meet, a constant is per site, and is to be multiplied by both coverages. The adsorbate's atoms vibrate harmonically on a rigid slab, with imaginary modes and those under 50 cm⁻¹ raised to that, which understates the entropy of what is loosely bound.", "°C": [200, 300, 400], "forward": {"rev-vdW-DF2_zero_point_change_to_the_top_eV": -0.02, "rev-vdW-DF2_prefactor_over_the_top_at_300_°C_per_s": "1.0e+13", "log10_rate_constant_per_s": {"rev-vdW-DF2": [7.2, 8.2, 8.9], "r²SCAN+rVV10": [6.1, 7.3, 8.2], "optB88-vdW": [7.2, 8.2, 8.9], "RPBE": [7.6, 8.6, 9.2], "range": [1.5, 1.3, 1.0], "range_without_RPBE": [1.1, 0.9, 0.7]}}, "backward": {"rev-vdW-DF2_zero_point_change_to_the_top_eV": -0.01, "rev-vdW-DF2_prefactor_over_the_top_at_300_°C_per_s": "4.7e+12", "log10_rate_constant_per_s": {"rev-vdW-DF2": [10.6, 11.0, 11.2], "r²SCAN+rVV10": [10.3, 10.7, 11.0], "optB88-vdW": [10.7, 11.1, 11.3], "RPBE": [11.3, 11.6, 11.7], "range": [1.0, 0.9, 0.7], "range_without_RPBE": [0.4, 0.4, 0.3]}}}, "in_rev-vdW-DF2": {"apart": {"AlClF*": "Al to 4 Al and 1 Ti; F to 1 Al", "AlCl*": "Al to 4 Al and 1 Ti", "F*": "F to 2 Al"}, "along_the_path": {"before": {"eV_against_the_top_on_the_structures_mesh": -0.55, "parting_Al1–F3_Å": 1.85, "bonded": "Al to 4 Al and 1 Ti; F to 1 Al"}, "top": {"eV_against_the_top_on_the_structures_mesh": 0.0, "parting_Al1–F3_Å": 3.37, "bonded": "Al to 4 Al and 1 Ti; F to 1 Al"}, "after": {"eV_against_the_top_on_the_structures_mesh": -0.19, "parting_Al1–F3_Å": 3.76, "bonded": "Al to 4 Al and 1 Ti; F to 2 Al"}}, "at_the_top": {"bonds_to_the_slab_Å": {"Al1–Ti(s)": [2.54], "Al1–Al(s)": [2.71, 2.75, 2.95, 2.99], "F3–Al(s)": [1.74]}, "own_bonds_Å": {"Al1–Cl2": 2.12}, "bader_charge_e": -1.26, "bader_charges_e": {"Al1": 0.47, "Cl2": -0.8, "F3": -0.93}, "work_function_eV": {"clean": 4.29, "with_it": 4.81}, "d_band_centre_of_the_bonded_atoms_when_clean_eV": 1.13, "largest_move_of_a_slab_atom_Å": 0.21, "wavenumbers_cm-1": "100i 40 48 97 111 169 205 490 532", "structure_Å": "Al1 0.00 0.00 1.19; Cl2 0.04 0.16 3.30; F3 -2.10 -2.60 1.63; Ti(s) -0.08 -0.35 -1.32; Al(s) 2.07 -1.73 -0.01; Al(s) -2.21 -1.71 0.14; Al(s) 2.18 1.06 -0.02; Al(s) -2.23 1.08 -0.01"}}, "run_times": ["a search for a fragment's poses with the learned potential PET-MAD (87 atoms): 221 s on 16 vCPUs (AMD EPYC).", "a search for a step's saddles with the learned potential PET-MAD (87 atoms): 789 s on 16 vCPUs (AMD EPYC).", "rev-vdW-DF2 search for a saddle and its ends in our DFT code, with the learned potential PET-MAD choosing the steps, 2 runs (87 atoms): 306 to 621 s each on 16 vCPUs (AMD EPYC).", "rev-vdW-DF2 relaxation of a slab in our DFT code (84 atoms): 24 s on 16 vCPUs (AMD EPYC).", "rev-vdW-DF2 single point on a slab in our DFT code, with a search for lower electronic states, 3 runs (84 to 87 atoms): 22 to 260 s each on 16 vCPUs (AMD EPYC).", "r²SCAN+rVV10 single point on a slab in our DFT code, with a search for lower electronic states, 2 runs (84 to 87 atoms): 85 to 118 s each on 16 vCPUs (AMD EPYC).", "optB88-vdW single point on a slab in our DFT code, with a search for lower electronic states, 2 runs (84 to 87 atoms): 35 to 37 s each on 16 vCPUs (AMD EPYC).", "RPBE single point on a slab in our DFT code, with a search for lower electronic states, 2 runs (84 to 87 atoms): 26 to 39 s each on 16 vCPUs (AMD EPYC).", "searches for saddles and their ends with a learned potential, and not DFT (87 atoms): 23 s on one shared H100.", "rev-vdW-DF2 force constants of an adsorbate by finite differences in our DFT code (87 atoms): 197 s on 16 vCPUs (AMD EPYC)."]}